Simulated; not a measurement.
{"material": "amorphous Ta₀.₆Zn₀.₄O₁.₉ on InAs", "family": "amorphous insulators on silicon, germanium and other cubic channels", "design": {"channel": "InAs", "host": "Ta", "guest": "Zn", "share": 0.4, "nitrogen": 0}, "what": "one periodic stack of amorphous Ta₀.₆Zn₀.₄O₁.₉ and InAs(001), with two interfaces", "formula": "In48Ta34Zn23As40O120", "method": "A stack is periodic, with two abrupt interfaces on InAs(001), and has no native oxide, interlayer, hydrogen or fixed charge. Both of the channel's faces end in In. The insulator has just enough extra anions to take the electrons of the faces' cut bonds. The insulator was melted and quenched between the faces by the learned potential PET-MAD, with every mass set to 25 u, under restraints that keep the channel whole, its back bonds free of anions, the anions apart and the film unpolarised. Then r²SCAN relaxed it for up to about eight steps at one k-point, with the channel's inner planes held, and lined up the two sides by the potentials at their atoms. The insulator's edges are medians over 6 cells of the glass alone, which PET-MAD quenched and r²SCAN relaxed. They are from PBE0 with 1/ε∞ of exact exchange, in one snapshot of PET-MAD's zero-point and 300 K vibrations. The channel's edges are HSE06's at r²SCAN's lattice, with the valence edge raised as spin–orbit coupling raises r²SCAN's. The code is our DFT code, but for the channel's lattice and spin–orbit shift and the glass's ε∞, which are VASP's.", "check_against_measurements": {"summary": "This method failed its check, against internal photoemission from one group on 12 channels and photoemission from seven groups on silicon. Between channels, a change in the insulator's conduction edge over the channel's valence edge was 0.68 eV off (root mean square), where 0.5 was allowed and predicting no change gives 0.70. A change of insulator was 0.69 eV off for electrons, against 0.64, and 0.87 for holes, against 0.92. Without silica, both were about twice as far off as predicting no change. Against internal photoemission, the conduction edges of insulators other than silica lay 0.5 eV too low on silicon, on average, and 0.5 eV too high on germanium. Barriers for holes were 0.7 eV too high on average, and Al₂O₃'s and HfO₂'s on silicon 0.9 to 2.3 eV too high. Nine of the alloy channels weren't compared, SiGe among them. The channel's gap, which the barrier for electrons subtracts, is unchecked, as are the density, the permittivity and the bonds.", "properties": {}}, "caveats": ["The potential feels no long-range field, and it sets where the ions near the interface end up, and so the interface's dipole. Melting eight pairs again in r²SCAN moved their mean barriers by up to 0.7 eV, and the standard errors leave that out.", "A stack has a gap if r²SCAN gives it over 0.3 eV at its one k-point. The others are averaged in, and the mean is unsound if they are the majority.", "By our own rule, a cell is partly crystallised if its cations' strongest Bragg peak is over half a perfect crystal's. Glassy ones have 0.15 to 0.4 of it, and some lie between.", "The hybrid's gaps of these glasses can miss those of real films by about 2 eV either way. Silica's is 9.9 eV against a measured 8.9 (Afanas'ev and Stesmans, 2000)."], "this_stack": {"electron_barrier_ev": 2.71, "hole_barrier_ev": 2.764, "r2scan_gap_at_one_k_point_ev": 1.267}, "mean_of_all_stacks": {"electron_barrier_ev": 2.693, "hole_barrier_ev": 2.781, "percent_with_a_gap": 100.0}, "partly_crystallised": false, "strongest_bragg_peak_of_the_cations": 0.15, "mean_atom_of_the_channel_faces": {"bonds_to_insulator_anions": 2.5, "bonds_to_insulator_cations": 0.125, "bonds_along_the_face": 0.0, "share_with_under_four_bonds": 0.0}, "largest_force_left_ev_angstrom": 0.126, "quench_ps": 15.0, "structure_from_learned_potential": {"lattice_angstrom": [[12.219, 0.0, 0.0], [0.0, 12.219, 0.0], [0.0, 0.0, 33.689]], "sites_fractional": [["In", 0.9913, 0.9568, 0.448], ["In", 0.2468, 0.2514, 0.4534], ["In", 0.0239, 0.5061, 0.4361], ["In", 0.2433, 0.7321, 0.4539], ["In", 0.5152, 0.0148, 0.4457], ["In", 0.7507, 0.2274, 0.4651], ["In", 0.5245, 0.5057, 0.4586], ["In", 0.7264, 0.7571, 0.4457], ["As", 0.139, 0.3678, 0.3979], ["As", 0.3744, 0.1318, 0.4071], ["As", 0.1366, 0.8615, 0.4049], ["As", 0.3827, 0.6176, 0.4118], ["As", 0.6384, 0.367, 0.4139], ["As", 0.8834, 0.1222, 0.4128], ["As", 0.6187, 0.8809, 0.3992], ["As", 0.8663, 0.6252, 0.4067], ["In", 0.9962, 0.2447, 0.3617], ["In", 0.2534, 0.0027, 0.3619], ["In", 0.9957, 0.7465, 0.3613], ["In", 0.2597, 0.5071, 0.3604], ["In", 0.5051, 0.2566, 0.3638], ["In", 0.7585, 0.0078, 0.3623], ["In", 0.4935, 0.7441, 0.3615], ["In", 0.7459, 0.4946, 0.3627], ["As", 0.125, 0.125, 0.3173], ["As", 0.375, 0.375, 0.3173], ["As", 0.125, 0.625, 0.3173], ["As", 0.375, 0.875, 0.3173], ["As", 0.625, 0.125, 0.3173], ["As", 0.875, 0.375, 0.3173], ["As", 0.625, 0.625, 0.3173], ["As", 0.875, 0.875, 0.3173], ["In", 0.0, 0.0, 0.272], ["In", 0.25, 0.25, 0.272], ["In", 0.0, 0.5, 0.272], ["In", 0.25, 0.75, 0.272], ["In", 0.5, 0.0, 0.272], ["In", 0.75, 0.25, 0.272], ["In", 0.5, 0.5, 0.272], ["In", 0.75, 0.75, 0.272], ["As", 0.125, 0.375, 0.2267], ["As", 0.375, 0.125, 0.2267], ["As", 0.125, 0.875, 0.2267], ["As", 0.375, 0.625, 0.2267], ["As", 0.625, 0.375, 0.2267], ["As", 0.875, 0.125, 0.2267], ["As", 0.625, 0.875, 0.2267], ["As", 0.875, 0.625, 0.2267], ["In", 0.0, 0.25, 0.1813], ["In", 0.25, 0.0, 0.1813], ["In", 0.0, 0.75, 0.1813], ["In", 0.25, 0.5, 0.1813], ["In", 0.5, 0.25, 0.1813], ["In", 0.75, 0.0, 0.1813], ["In", 0.5, 0.75, 0.1813], ["In", 0.75, 0.5, 0.1813], ["As", 0.125, 0.125, 0.136], ["As", 0.375, 0.375, 0.136], ["As", 0.125, 0.625, 0.136], ["As", 0.375, 0.875, 0.136], ["As", 0.625, 0.125, 0.136], ["As", 0.875, 0.375, 0.136], ["As", 0.625, 0.625, 0.136], ["As", 0.875, 0.875, 0.136], ["In", 0.9925, 0.0084, 0.0899], ["In", 0.2443, 0.2563, 0.0909], ["In", 0.0068, 0.4948, 0.0902], ["In", 0.242, 0.7554, 0.091], ["In", 0.4905, 0.0128, 0.0923], ["In", 0.7434, 0.2565, 0.0882], ["In", 0.5005, 0.5014, 0.0924], ["In", 0.7532, 0.7471, 0.0913], ["As", 0.1259, 0.3739, 0.0421], ["As", 0.3735, 0.1409, 0.045], ["As", 0.1024, 0.8698, 0.0445], ["As", 0.3741, 0.6289, 0.0504], ["As", 0.6109, 0.3795, 0.0439], ["As", 0.8769, 0.1396, 0.0394], ["As", 0.6287, 0.8907, 0.0538], ["As", 0.8677, 0.6087, 0.0463], ["In", 0.9822, 0.2789, 0.9889], ["In", 0.2532, 0.9888, 0.0126], ["In", 0.9603, 0.7492, 0.0007], ["In", 0.2684, 0.497, 0.0023], ["In", 0.4679, 0.2807, 0.9919], ["In", 0.7567, 0.993, 0.0032], ["In", 0.4994, 0.7647, 0.0139], ["In", 0.7226, 0.5152, 0.9975], ["O", 0.467, 0.5874, 0.8875], ["O", 0.4813, 0.8644, 0.6202], ["Ta", 0.4194, 0.7674, 0.7849], ["Ta", 0.8914, 0.8363, 0.5241], ["O", 0.5739, 0.6479, 0.8145], ["Zn", 0.6585, 0.9028, 0.7434], ["Zn", 0.6237, 0.0267, 0.5215], ["O", 0.493, 0.4576, 0.523], ["O", 0.8755, 0.872, 0.8939], ["Ta", 0.3388, 0.4153, 0.5308], ["O", 0.6941, 0.529, 0.5263], ["O", 0.6123, 0.3622, 0.8136], ["O", 0.9492, 0.8057, 0.6609], ["O", 0.983, 0.4384, 0.963], ["O", 0.2599, 0.2075, 0.6806], ["O", 0.8712, 0.7257, 0.8328], ["O", 0.6698, 0.3111, 0.5109], ["O", 0.0238, 0.2281, 0.707], ["O", 0.7299, 0.7913, 0.522], ["O", 0.2111, 0.2855, 0.7607], ["O", 0.6273, 0.7172, 0.6792], ["O", 0.0341, 0.8857, 0.5069], ["O", 0.7386, 0.511, 0.7972], ["Ta", 0.7915, 0.0057, 0.894], ["Ta", 0.5836, 0.5116, 0.7875], ["O", 0.461, 0.0138, 0.9132], ["O", 0.666, 0.441, 0.6671], ["O", 0.9358, 0.0806, 0.8872], ["Zn", 0.4196, 0.5364, 0.6192], ["Ta", 0.9487, 0.1703, 0.6568], ["O", 0.1198, 0.7592, 0.7076], ["O", 0.3365, 0.6657, 0.6086], ["Ta", 0.7777, 0.1603, 0.7414], ["O", 0.8093, 0.687, 0.9284], ["Zn", 0.1591, 0.8598, 0.5437], ["O", 0.2282, 0.5904, 0.8894], ["O", 0.1224, 0.6137, 0.4734], ["O", 0.5405, 0.2745, 0.5772], ["O", 0.6197, 0.5596, 0.7328], ["O", 0.421, 0.6284, 0.7547], ["O", 0.1264, 0.7015, 0.5569], ["Zn", 0.458, 0.4577, 0.9222], ["O", 0.5054, 0.9363, 0.4993], ["O", 0.6193, 0.9652, 0.689], ["Ta", 0.4905, 0.3164, 0.8465], ["O", 0.0096, 0.329, 0.8873], ["Zn", 0.2328, 0.2023, 0.8208], ["Ta", 0.2982, 0.3065, 0.634], ["O", 0.063, 0.1996, 0.5529], ["Zn", 0.4975, 0.1222, 0.5901], ["Zn", 0.0306, 0.0311, 0.7769], ["O", 0.2657, 0.0175, 0.9488], ["Ta", 0.0037, 0.1931, 0.8596], ["O", 0.5282, 0.8025, 0.7445], ["O", 0.2496, 0.8154, 0.9337], ["O", 0.0491, 0.6698, 0.7836], ["O", 0.8114, 0.8319, 0.9877], ["O", 0.7202, 0.1516, 0.8989], ["Zn", 0.3892, 0.9147, 0.5339], ["O", 0.1155, 0.1969, 0.9629], ["O", 0.3592, 0.6783, 0.828], ["Ta", 0.2324, 0.161, 0.9319], ["Ta", 0.9087, 0.4275, 0.9154], ["O", 0.6113, 0.6566, 0.4761], ["O", 0.2533, 0.5411, 0.5312], ["O", 0.7787, 0.2968, 0.7661], ["O", 0.899, 0.6475, 0.7303], ["O", 0.0264, 0.5739, 0.6509], ["O", 0.3465, 0.3794, 0.4758], ["O", 0.0743, 0.7401, 0.8756], ["O", 0.7906, 0.3766, 0.8723], ["Ta", 0.0744, 0.5898, 0.5277], ["O", 0.4815, 0.1118, 0.6468], ["O", 0.976, 0.2974, 0.631], ["O", 0.2941, 0.8641, 0.5791], ["O", 0.1823, 0.1802, 0.8792], ["O", 0.4156, 0.8039, 0.8928], ["O", 0.6431, 0.665, 0.9821], ["O", 0.2462, 0.9173, 0.6605], ["O", 0.961, 0.466, 0.4929], ["Ta", 0.7053, 0.5245, 0.622], ["Zn", 0.149, 0.7799, 0.7659], ["Zn", 0.1945, 0.0428, 0.6284], ["O", 0.8596, 0.9768, 0.5443], ["O", 0.4289, 0.3374, 0.6644], ["O", 0.2272, 0.4833, 0.8101], ["O", 0.7539, 0.4147, 0.5885], ["O", 0.6412, 0.7614, 0.893], ["Zn", 0.5604, 0.0374, 0.8713], ["Ta", 0.4956, 0.6681, 0.7061], ["O", 0.4964, 0.8442, 0.824], ["O", 0.3785, 0.8851, 0.9962], ["Ta", 0.815, 0.3802, 0.8149], ["O", 0.751, 0.8727, 0.6243], ["O", 0.1042, 0.5164, 0.7287], ["O", 0.0598, 0.0513, 0.6604], ["O", 0.162, 0.0422, 0.7393], ["O", 0.8805, 0.2566, 0.5066], ["O", 0.1896, 0.3989, 0.6437], ["O", 0.284, 0.7993, 0.5076], ["Ta", 0.7033, 0.2904, 0.923], ["O", 0.3534, 0.2385, 0.9458], ["O", 0.6246, 0.0401, 0.575], ["O", 0.2157, 0.1102, 0.4915], ["O", 0.3694, 0.073, 0.5543], ["Zn", 0.8355, 0.5373, 0.5099], ["O", 0.6537, 0.0901, 0.4718], ["Zn", 0.7626, 0.013, 0.5949], ["Ta", 0.1632, 0.6975, 0.9244], ["Ta", 0.5332, 0.0921, 0.6969], ["O", 0.4785, 0.4114, 0.7475], ["O", 0.0006, 0.8753, 0.7767], ["Ta", 0.2275, 0.1313, 0.5456], ["O", 0.2594, 0.2865, 0.5388], ["O", 0.8091, 0.617, 0.6516], ["O", 0.2925, 0.8427, 0.7653], ["O", 0.3665, 0.2696, 0.8138], ["O", 0.8557, 0.2712, 0.9423], ["O", 0.4133, 0.4402, 0.9754], ["Ta", 0.7002, 0.7771, 0.9482], ["Zn", 0.0805, 0.5092, 0.7873], ["O", 0.0144, 0.7322, 0.9437], ["O", 0.5908, 0.2436, 0.706], ["O", 0.0896, 0.136, 0.8147], ["O", 0.3849, 0.7501, 0.6822], ["Ta", 0.5187, 0.7202, 0.8647], ["O", 0.538, 0.8287, 0.9563], ["O", 0.4678, 0.5383, 0.675], ["Zn", 0.7448, 0.6611, 0.7157], ["O", 0.7162, 0.9578, 0.9414], ["Ta", 0.8476, 0.7561, 0.6252], ["O", 0.2473, 0.1809, 0.6061], ["O", 0.7172, 0.6659, 0.5881], ["O", 0.8898, 0.0801, 0.7596], ["Zn", 0.0766, 0.8916, 0.6761], ["Ta", 0.6169, 0.3834, 0.5535], ["O", 0.8888, 0.2305, 0.8284], ["Ta", 0.0079, 0.3203, 0.5228], ["Ta", 0.0369, 0.625, 0.702], ["Ta", 0.3982, 0.8954, 0.9374], ["O", 0.6561, 0.0694, 0.7501], ["O", 0.7552, 0.4499, 0.9416], ["O", 0.6201, 0.2468, 0.9655], ["O", 0.7748, 0.7986, 0.7548], ["O", 0.8143, 0.1708, 0.6863], ["O", 0.9486, 0.4382, 0.8058], ["O", 0.6973, 0.9739, 0.8542], ["O", 0.8868, 0.0934, 0.6124], ["O", 0.4911, 0.7032, 0.546], ["O", 0.9387, 0.5601, 0.8898], ["Zn", 0.0464, 0.4382, 0.6232], ["O", 0.3628, 0.3972, 0.878], ["O", 0.5697, 0.3573, 0.8973], ["Ta", 0.634, 0.6749, 0.5361], ["O", 0.4477, 0.4745, 0.817], ["O", 0.1011, 0.3085, 0.4818], ["O", 0.8597, 0.8531, 0.4664], ["O", 0.1895, 0.6103, 0.9684], ["Ta", 0.1638, 0.191, 0.722], ["O", 0.4123, 0.046, 0.7241], ["Ta", 0.9099, 0.7521, 0.7801], ["Ta", 0.5392, 0.3911, 0.6967], ["Ta", 0.3221, 0.5317, 0.8508], ["Zn", 0.3326, 0.3874, 0.7756], ["Zn", 0.9816, 0.0651, 0.5666], ["Zn", 0.3264, 0.6893, 0.5497], ["Zn", 0.2911, 0.95, 0.7198], ["Ta", 0.3462, 0.8125, 0.6293], ["O", 0.9343, 0.664, 0.5186], ["O", 0.5236, 0.1738, 0.8516], ["O", 0.0469, 0.4551, 0.5604], ["O", 0.1372, 0.0105, 0.5702], ["O", 0.9221, 0.7845, 0.5785], ["O", 0.3576, 0.406, 0.5915], ["Ta", 0.9266, 0.7228, 0.8878], ["O", 0.5669, 0.5147, 0.5963], ["Zn", 0.6109, 0.8552, 0.6496]]}, "structure_after_r2scan": {"lattice_angstrom": [[12.219, 0.0, 0.0], [0.0, 12.219, 0.0], [0.0, 0.0, 33.689]], "sites_fractional": [["In", 0.9887, 0.9536, 0.4491], ["In", 0.249, 0.2541, 0.4557], ["In", 0.0178, 0.5018, 0.4377], ["In", 0.2394, 0.7264, 0.4537], ["In", 0.5175, 0.0107, 0.447], ["In", 0.7534, 0.2216, 0.4673], ["In", 0.5136, 0.4957, 0.4581], ["In", 0.7211, 0.7529, 0.449], ["As", 0.1343, 0.3626, 0.4001], ["As", 0.3762, 0.1313, 0.4095], ["As", 0.135, 0.8608, 0.4056], ["As", 0.3814, 0.6159, 0.4113], ["As", 0.6392, 0.3634, 0.4152], ["As", 0.881, 0.1174, 0.4131], ["As", 0.6192, 0.8764, 0.4001], ["As", 0.8641, 0.6251, 0.4081], ["In", 0.9931, 0.2415, 0.362], ["In", 0.2539, 0.0033, 0.3631], ["In", 0.9947, 0.7456, 0.3619], ["In", 0.2555, 0.5028, 0.3615], ["In", 0.5054, 0.2555, 0.3646], ["In", 0.7567, 0.0047, 0.3626], ["In", 0.4923, 0.743, 0.3616], ["In", 0.7447, 0.4934, 0.3636], ["As", 0.125, 0.125, 0.3173], ["As", 0.375, 0.375, 0.3173], ["As", 0.125, 0.625, 0.3173], ["As", 0.375, 0.875, 0.3173], ["As", 0.625, 0.125, 0.3173], ["As", 0.875, 0.375, 0.3173], ["As", 0.625, 0.625, 0.3173], ["As", 0.875, 0.875, 0.3173], ["In", 0.0, 0.0, 0.272], ["In", 0.25, 0.25, 0.272], ["In", 0.0, 0.5, 0.272], ["In", 0.25, 0.75, 0.272], ["In", 0.5, 0.0, 0.272], ["In", 0.75, 0.25, 0.272], ["In", 0.5, 0.5, 0.272], ["In", 0.75, 0.75, 0.272], ["As", 0.125, 0.375, 0.2267], ["As", 0.375, 0.125, 0.2267], ["As", 0.125, 0.875, 0.2267], ["As", 0.375, 0.625, 0.2267], ["As", 0.625, 0.375, 0.2267], ["As", 0.875, 0.125, 0.2267], ["As", 0.625, 0.875, 0.2267], ["As", 0.875, 0.625, 0.2267], ["In", 0.0, 0.25, 0.1813], ["In", 0.25, 0.0, 0.1813], ["In", 0.0, 0.75, 0.1813], ["In", 0.25, 0.5, 0.1813], ["In", 0.5, 0.25, 0.1813], ["In", 0.75, 0.0, 0.1813], ["In", 0.5, 0.75, 0.1813], ["In", 0.75, 0.5, 0.1813], ["As", 0.125, 0.125, 0.136], ["As", 0.375, 0.375, 0.136], ["As", 0.125, 0.625, 0.136], ["As", 0.375, 0.875, 0.136], ["As", 0.625, 0.125, 0.136], ["As", 0.875, 0.375, 0.136], ["As", 0.625, 0.625, 0.136], ["As", 0.875, 0.875, 0.136], ["In", 0.9931, 0.0074, 0.0898], ["In", 0.2435, 0.2564, 0.0906], ["In", 0.0065, 0.4944, 0.0897], ["In", 0.2436, 0.753, 0.0905], ["In", 0.4915, 0.011, 0.0932], ["In", 0.7415, 0.2597, 0.0872], ["In", 0.5034, 0.4987, 0.0908], ["In", 0.752, 0.7477, 0.0911], ["As", 0.1242, 0.3725, 0.0413], ["As", 0.3732, 0.1356, 0.0461], ["As", 0.1017, 0.8668, 0.0447], ["As", 0.3775, 0.6294, 0.0498], ["As", 0.6195, 0.386, 0.0402], ["As", 0.8747, 0.1373, 0.0403], ["As", 0.627, 0.8907, 0.054], ["As", 0.865, 0.6083, 0.0463], ["In", 0.9809, 0.269, 0.9893], ["In", 0.2559, 0.9815, 0.0136], ["In", 0.9551, 0.7511, 0.0012], ["In", 0.2681, 0.4981, 0.0032], ["In", 0.4695, 0.2731, 0.9946], ["In", 0.7496, 0.996, 0.0029], ["In", 0.5063, 0.7622, 0.0116], ["In", 0.7321, 0.5317, 0.9897], ["O", 0.4664, 0.555, 0.8866], ["O", 0.4796, 0.8499, 0.6209], ["Ta", 0.4137, 0.7539, 0.7888], ["Ta", 0.8934, 0.828, 0.5247], ["O", 0.5637, 0.6342, 0.8148], ["Zn", 0.6528, 0.8912, 0.7448], ["Zn", 0.6273, 0.0096, 0.5224], ["O", 0.4955, 0.446, 0.5262], ["O", 0.8318, 0.8427, 0.9028], ["Ta", 0.3425, 0.4072, 0.5302], ["O", 0.6925, 0.5249, 0.5312], ["O", 0.6065, 0.342, 0.8141], ["O", 0.9516, 0.7952, 0.6626], ["O", 0.9743, 0.4253, 0.962], ["O", 0.2512, 0.1828, 0.6758], ["O", 0.8615, 0.717, 0.8367], ["O", 0.6847, 0.3078, 0.515], ["O", 0.0195, 0.2155, 0.7082], ["O", 0.7291, 0.7827, 0.5225], ["O", 0.2148, 0.2676, 0.7555], ["O", 0.6202, 0.7056, 0.6817], ["O", 0.0352, 0.8739, 0.5069], ["O", 0.7316, 0.4947, 0.8002], ["Ta", 0.7764, 0.9996, 0.8916], ["Ta", 0.5777, 0.4954, 0.7892], ["O", 0.4334, 0.9874, 0.9014], ["O", 0.6623, 0.4341, 0.6703], ["O", 0.9294, 0.0498, 0.8828], ["Zn", 0.4133, 0.5259, 0.6211], ["Ta", 0.9457, 0.1648, 0.6571], ["O", 0.1157, 0.7543, 0.711], ["O", 0.3305, 0.6544, 0.6107], ["Ta", 0.7708, 0.1483, 0.7399], ["O", 0.8061, 0.6631, 0.9382], ["Zn", 0.1601, 0.8517, 0.5441], ["O", 0.2225, 0.5772, 0.8893], ["O", 0.1207, 0.6066, 0.4742], ["O", 0.5453, 0.2616, 0.579], ["O", 0.6128, 0.554, 0.7363], ["O", 0.4083, 0.62, 0.7562], ["O", 0.1245, 0.6939, 0.558], ["Zn", 0.4439, 0.4269, 0.9227], ["O", 0.5123, 0.9196, 0.4984], ["O", 0.6078, 0.9491, 0.6905], ["Ta", 0.4877, 0.2895, 0.846], ["O", 0.0049, 0.307, 0.8872], ["Zn", 0.2295, 0.1815, 0.8236], ["Ta", 0.2954, 0.2967, 0.6335], ["O", 0.0725, 0.1985, 0.5532], ["Zn", 0.5007, 0.1079, 0.5901], ["Zn", 0.0226, 0.019, 0.7756], ["O", 0.2659, 0.0118, 0.9511], ["Ta", 0.9984, 0.1708, 0.859], ["O", 0.5222, 0.7906, 0.7491], ["O", 0.2361, 0.8172, 0.9281], ["O", 0.0414, 0.6586, 0.7875], ["O", 0.8116, 0.8387, 0.9871], ["O", 0.7197, 0.1445, 0.8951], ["Zn", 0.3944, 0.8938, 0.5328], ["O", 0.1179, 0.1911, 0.9638], ["O", 0.3562, 0.6608, 0.8313], ["Ta", 0.2338, 0.1531, 0.9327], ["Ta", 0.9037, 0.4066, 0.9139], ["O", 0.6077, 0.6447, 0.4781], ["O", 0.2505, 0.5305, 0.533], ["O", 0.7751, 0.2837, 0.7654], ["O", 0.8943, 0.6411, 0.7326], ["O", 0.0253, 0.5711, 0.6514], ["O", 0.3569, 0.3903, 0.4734], ["O", 0.0578, 0.7242, 0.8764], ["O", 0.7876, 0.3583, 0.8717], ["Ta", 0.0744, 0.582, 0.5286], ["O", 0.4773, 0.0979, 0.6467], ["O", 0.9726, 0.2934, 0.6324], ["O", 0.2932, 0.8522, 0.5795], ["O", 0.1772, 0.1609, 0.88], ["O", 0.4142, 0.7578, 0.9034], ["O", 0.6396, 0.6751, 0.9817], ["O", 0.2421, 0.9079, 0.6603], ["O", 0.9543, 0.4593, 0.494], ["Ta", 0.6994, 0.5206, 0.625], ["Zn", 0.1413, 0.7702, 0.7695], ["Zn", 0.1988, 0.0426, 0.6301], ["O", 0.8648, 0.9694, 0.5453], ["O", 0.4222, 0.3243, 0.6657], ["O", 0.2202, 0.4653, 0.8103], ["O", 0.7516, 0.4095, 0.5928], ["O", 0.6385, 0.7343, 0.8939], ["Zn", 0.5303, 0.9894, 0.856], ["Ta", 0.4873, 0.6578, 0.7085], ["O", 0.4848, 0.8332, 0.8313], ["O", 0.3734, 0.8706, 0.9945], ["Ta", 0.8119, 0.3632, 0.8146], ["O", 0.7539, 0.8682, 0.6287], ["O", 0.0974, 0.5138, 0.7292], ["O", 0.0602, 0.0474, 0.6608], ["O", 0.1555, 0.023, 0.7389], ["O", 0.8979, 0.2426, 0.5025], ["O", 0.1865, 0.3872, 0.6454], ["O", 0.2832, 0.788, 0.5079], ["Ta", 0.6973, 0.2753, 0.9245], ["O", 0.3563, 0.229, 0.9467], ["O", 0.6266, 0.0225, 0.5763], ["O", 0.207, 0.1056, 0.4897], ["O", 0.3729, 0.0527, 0.5518], ["Zn", 0.8315, 0.5335, 0.5119], ["O", 0.6519, 0.0874, 0.4747], ["Zn", 0.7674, 0.0035, 0.5951], ["Ta", 0.1579, 0.691, 0.9227], ["Ta", 0.5259, 0.0784, 0.6974], ["O", 0.4781, 0.3976, 0.7483], ["O", 0.9934, 0.8647, 0.7811], ["Ta", 0.2344, 0.1165, 0.5438], ["O", 0.2931, 0.2642, 0.5333], ["O", 0.8063, 0.6107, 0.6539], ["O", 0.2876, 0.8294, 0.7692], ["O", 0.3606, 0.2479, 0.8135], ["O", 0.8518, 0.254, 0.9427], ["O", 0.4091, 0.4304, 0.9769], ["Ta", 0.7042, 0.7858, 0.9449], ["Zn", 0.0746, 0.4989, 0.7874], ["O", 0.0095, 0.7231, 0.9445], ["O", 0.5865, 0.2306, 0.7059], ["O", 0.0855, 0.1228, 0.8138], ["O", 0.3813, 0.7449, 0.684], ["Ta", 0.5123, 0.6924, 0.8679], ["O", 0.5453, 0.8404, 0.9549], ["O", 0.4599, 0.5275, 0.6776], ["Zn", 0.7383, 0.6543, 0.7195], ["O", 0.7077, 0.9658, 0.9416], ["Ta", 0.8464, 0.7487, 0.6274], ["O", 0.2524, 0.1746, 0.6018], ["O", 0.7079, 0.6625, 0.5914], ["O", 0.8818, 0.0671, 0.7582], ["Zn", 0.0767, 0.886, 0.6767], ["Ta", 0.6197, 0.3743, 0.5567], ["O", 0.8842, 0.212, 0.8283], ["Ta", 0.0125, 0.3182, 0.5248], ["Ta", 0.0306, 0.6227, 0.7028], ["Ta", 0.3904, 0.881, 0.9358], ["O", 0.6486, 0.0587, 0.7498], ["O", 0.7479, 0.4313, 0.9397], ["O", 0.6195, 0.224, 0.967], ["O", 0.7682, 0.7885, 0.758], ["O", 0.8088, 0.16, 0.685], ["O", 0.9446, 0.4225, 0.8057], ["O", 0.6872, 0.9588, 0.8518], ["O", 0.8896, 0.0885, 0.6117], ["O", 0.4857, 0.697, 0.5474], ["O", 0.9246, 0.5445, 0.8901], ["Zn", 0.0441, 0.4336, 0.6256], ["O", 0.352, 0.3736, 0.8775], ["O", 0.5604, 0.3303, 0.8978], ["Ta", 0.6295, 0.6694, 0.5374], ["O", 0.4406, 0.454, 0.8171], ["O", 0.1254, 0.3344, 0.4906], ["O", 0.8572, 0.8501, 0.4678], ["O", 0.1907, 0.6117, 0.9681], ["Ta", 0.1605, 0.1707, 0.7196], ["O", 0.403, 0.0357, 0.7243], ["Ta", 0.9034, 0.7415, 0.7841], ["Ta", 0.535, 0.3784, 0.6972], ["Ta", 0.3147, 0.5103, 0.8516], ["Zn", 0.3273, 0.3681, 0.7758], ["Zn", 0.9863, 0.0634, 0.5663], ["Zn", 0.3209, 0.6767, 0.5511], ["Zn", 0.2878, 0.9304, 0.721], ["Ta", 0.3429, 0.8023, 0.6298], ["O", 0.9342, 0.6579, 0.5192], ["O", 0.521, 0.1463, 0.8486], ["O", 0.0393, 0.4512, 0.5627], ["O", 0.1387, 0.0032, 0.5692], ["O", 0.9167, 0.7755, 0.5798], ["O", 0.3523, 0.3955, 0.5915], ["Ta", 0.9119, 0.7032, 0.8928], ["O", 0.5614, 0.504, 0.5996], ["Zn", 0.6098, 0.8414, 0.6496]]}, "definitions": "The barrier for holes is the channel's valence edge less the insulator's, and that for electrons is the insulator's conduction edge less the channel's. By our own rule, the glass's valence edge passes over one filled level for every 20 anions, which in oxides usually puts it 0.2 to 0.7 eV under the highest, and with nitrogen can put it further. Its conduction edge passes over up to as many empty levels that are spread over fewer than ten atoms.", "run_times": ["r²SCAN and HSE06 on the channel's crystal in our DFT code (8 atoms): 52 s on 16 vCPUs (AMD EPYC).", "melt, quench and vibrations of the glass with PET-MAD, 6 runs (107 atoms): 2,468 to 2,674 s each on 4 vCPUs (AMD EPYC).", "r²SCAN relaxation of the glass in our DFT code, 6 runs (107 atoms): 416 to 2,277 s each on 16 vCPUs (AMD EPYC, Intel Xeon).", "levels of the glass in our DFT code, once with HSE06 and twice with dielectric-dependent PBE0, 6 runs (107 atoms): 409 to 850 s each on 16 vCPUs (Intel Xeon).", "melt and quench of the insulator on the channel with PET-MAD, 10 runs (265 atoms): 716 to 1,541 s each on 16 vCPUs (AMD EPYC, Intel Xeon).", "r²SCAN relaxation of the stack in our DFT code, 10 runs (265 atoms): 433 to 1,535 s each on 16 vCPUs (AMD EPYC, Intel Xeon)."]}